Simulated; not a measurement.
{"formula": "La5Gd3O12", "space_group": "P1", "property": "dielectric response", "method": {"name": "r²SCAN finite displacements for the vibrations and the Born charges, by forces and Berry phases, and HSE06 perturbation theory for the electronic permittivity, at 0 K, in its magnetic order", "program": "dft", "known_error": "In our tests of this method on magnetic insulators in which HSE06 gave a value, most of them with a U, the electronic permittivity was typically 5% from the measured one (12 crystals, whose mean errors reached 10%), and the static one typically 7% (15, many measured at room temperature, whose mean errors reached 21%)."}, "notes": ["Perturbation theory here doesn't take r²SCAN with spin, so the electronic permittivity is HSE06's, on the same structure.", "The indices and the reflectance, at normal incidence, hold well below the gap and above the vibrations, and the polarisability is by Clausius and Mossotti's relation. A single permittivity is a mean over directions, and the single index and the reflectance follow from the mean electronic permittivity. The principal indices are listed lowest first, and the birefringence is their spread.", "Tensors have x along a and y in the plane of a and b, and a Born tensor is that of the atom at its site's listed position, with a row for each direction of the field. An element's sites are numbered in the structure's order.", "The listed frequencies are harmonic, at Γ and transverse, with each degenerate set given once. Stability away from Γ wasn't calculated.", "The static permittivity is for a cell that keeps its shape, so it leaves out any part from a piezoelectric strain.", "The remaining notes are on the crystal's structure and ground state.", "The gap in r²SCAN is typically 20 to 30% too narrow, by our tests.", "r²SCAN can choose the wrong magnetic order, or give one to a crystal that really has none."], "caution": "The crystal's structure or ground state is in some doubt; see the notes after the results.", "values": {"static_permittivity": 16.4, "electronic_permittivity": 3.74, "ionic_permittivity": 12.7, "refractive_index": 1.93, "principal_refractive_indices": [1.932, 1.933, 1.935], "birefringence": 0.003, "reflectance_below_the_gap": 0.101, "electronic_polarisability_Å3_per_formula_unit": 39.6, "static_permittivity_tensor": [[16.4, -0.1, 0], [-0.1, 16.3, 0], [0, 0, 16.5]], "electronic_permittivity_tensor": [[3.74, 0, 0], [0, 3.74, 0], [0, 0, 3.74]], "born_charges_e": [{"site": "La1", "mean": 4.07, "tensor": [[4.34, -0.22, 0.5], [-0.25, 4.34, 0.6], [0.47, 0.59, 3.54]]}, {"site": "La2", "mean": 4.06, "tensor": [[3.04, 0.02, 0.03], [0.03, 4.6, 0.01], [0.04, 0, 4.54]]}, {"site": "La3", "mean": 3.98, "tensor": [[3.73, -0.14, -0.05], [-0.11, 4.21, 0.34], [-0.05, 0.35, 3.98]]}, {"site": "La4", "mean": 3.98, "tensor": [[4.29, 0.16, 0.21], [0.18, 3.73, 0.19], [0.17, 0.17, 3.93]]}, {"site": "La5", "mean": 4.08, "tensor": [[4.48, 0.53, 0.01], [0.49, 3.19, 0.01], [0.04, 0.02, 4.56]]}, {"site": "La6", "mean": 4.09, "tensor": [[4.45, -0.24, -0.43], [-0.18, 4.23, -0.69], [-0.45, -0.69, 3.59]]}, {"site": "La7", "mean": 3.99, "tensor": [[4.24, 0.16, -0.29], [0.13, 3.73, -0.15], [-0.3, -0.18, 4.0]]}, {"site": "La8", "mean": 3.98, "tensor": [[3.7, -0.03, -0.14], [-0.04, 4.31, -0.27], [-0.09, -0.24, 3.94]]}, {"site": "La9", "mean": 3.99, "tensor": [[3.69, -0.09, 0.07], [-0.06, 4.26, 0.32], [0.09, 0.34, 4.03]]}, {"site": "La10", "mean": 4.0, "tensor": [[3.72, 0.07, 0.1], [0.05, 3.81, -0.11], [0.06, -0.06, 4.48]]}, {"site": "Gd1", "mean": 3.73, "tensor": [[3.51, 0.05, 0.13], [0.05, 3.48, -0.08], [0.09, -0.06, 4.2]]}, {"site": "Gd2", "mean": 3.72, "tensor": [[3.52, 0.06, -0.05], [0.03, 4.05, -0.27], [-0.02, -0.25, 3.61]]}, {"site": "Gd3", "mean": 3.72, "tensor": [[3.99, 0.08, -0.37], [0.04, 3.44, -0.08], [-0.38, -0.07, 3.72]]}, {"site": "Gd4", "mean": 3.73, "tensor": [[3.97, -0.33, 0.07], [-0.33, 3.74, -0.08], [0.1, -0.11, 3.48]]}, {"site": "Gd5", "mean": 3.73, "tensor": [[4.03, -0.33, 0.08], [-0.32, 3.75, -0.02], [0.11, -0.07, 3.42]]}, {"site": "Gd6", "mean": 3.73, "tensor": [[3.92, 0.18, 0.26], [0.21, 3.63, 0.17], [0.24, 0.13, 3.63]]}, {"site": "O1", "mean": -2.66, "tensor": [[-2.72, -0.15, 0.24], [-0.18, -2.77, 0.32], [0.27, 0.33, -2.49]]}, {"site": "O2", "mean": -2.68, "tensor": [[-2.98, 0.25, 0.23], [0.2, -2.59, 0.03], [0.25, 0.02, -2.46]]}, {"site": "O3", "mean": -2.58, "tensor": [[-2.94, 0.14, -0.3], [0.14, -2.43, -0.01], [-0.21, -0.05, -2.39]]}, {"site": "O4", "mean": -2.58, "tensor": [[-2.26, 0.01, -0.01], [0.04, -2.57, 0.23], [-0.08, 0.28, -2.91]]}, {"site": "O5", "mean": -2.6, "tensor": [[-2.58, -0.19, -0.22], [-0.15, -2.76, -0.33], [-0.2, -0.38, -2.46]]}, {"site": "O6", "mean": -2.56, "tensor": [[-2.47, -0.05, 0.24], [-0.07, -2.25, 0.1], [0.22, -0.01, -2.96]]}, {"site": "O7", "mean": -2.55, "tensor": [[-2.57, 0.25, 0.05], [0.34, -2.73, -0.25], [0.04, -0.19, -2.35]]}, {"site": "O8", "mean": -2.65, "tensor": [[-2.64, 0.29, -0.07], [0.27, -2.85, 0.3], [-0.02, 0.27, -2.45]]}, {"site": "O9", "mean": -2.6, "tensor": [[-2.96, -0.36, 0.07], [-0.29, -2.34, 0.01], [0.03, 0, -2.51]]}, {"site": "O10", "mean": -2.61, "tensor": [[-2.29, 0.04, 0.05], [0.01, -2.56, -0.26], [0.09, -0.2, -2.97]]}, {"site": "O11", "mean": -2.64, "tensor": [[-2.63, -0.08, -0.22], [-0.09, -2.3, -0.04], [-0.28, -0.03, -3.0]]}, {"site": "O12", "mean": -2.53, "tensor": [[-2.17, -0.01, 0.03], [-0.08, -3.03, -0.08], [0.01, -0.02, -2.4]]}, {"site": "O13", "mean": -2.62, "tensor": [[-2.35, 0, -0.02], [-0.07, -3.06, -0.06], [-0.04, -0.03, -2.45]]}, {"site": "O14", "mean": -2.62, "tensor": [[-2.69, -0.15, -0.27], [-0.18, -2.27, -0.03], [-0.33, -0.01, -2.9]]}, {"site": "O15", "mean": -2.56, "tensor": [[-2.25, 0, -0.01], [0.05, -2.49, -0.27], [0.08, -0.22, -2.93]]}, {"site": "O16", "mean": -2.61, "tensor": [[-2.94, -0.29, 0.03], [-0.21, -2.43, 0.03], [0, 0.03, -2.47]]}, {"site": "O17", "mean": -2.62, "tensor": [[-2.59, 0.23, -0.04], [0.2, -2.87, 0.41], [-0.03, 0.34, -2.41]]}, {"site": "O18", "mean": -2.68, "tensor": [[-2.75, 0.25, 0.06], [0.3, -2.81, -0.24], [0.06, -0.25, -2.47]]}, {"site": "O19", "mean": -2.61, "tensor": [[-2.53, -0.07, 0.25], [-0.05, -2.29, 0.03], [0.2, -0.02, -3.01]]}, {"site": "O20", "mean": -2.62, "tensor": [[-2.24, 0, -0.05], [0.03, -2.73, 0.27], [-0.08, 0.32, -2.88]]}, {"site": "O21", "mean": -2.62, "tensor": [[-2.56, -0.19, -0.18], [-0.17, -2.77, -0.24], [-0.2, -0.32, -2.53]]}, {"site": "O22", "mean": -2.55, "tensor": [[-2.91, 0.25, 0.24], [0.15, -2.42, 0.03], [0.19, 0.04, -2.33]]}, {"site": "O23", "mean": -2.62, "tensor": [[-2.96, 0.05, -0.38], [0.08, -2.46, -0.09], [-0.31, -0.08, -2.43]]}, {"site": "O24", "mean": -2.62, "tensor": [[-2.63, -0.16, 0.16], [-0.18, -2.71, 0.26], [0.23, 0.3, -2.51]]}], "infrared_active_frequencies_cm-1": [72, 77, 79, 80, 87, 89, 90, 91, 93, 94, 96, 96, 109, 110, 111, 112, 118, 118, 118, 126, 127, 128, 130, 132, 134, 139, 139, 141, 143, 144, 163, 164, 167, 169, 174, 174, 175, 176, 178, 179, 183, 184, 216, 216, 216, 225, 230, 233, 249, 249, 251, 252, 253, 257, 258, 259, 264, 265, 266, 267, 269, 271, 272, 285, 286, 286, 289, 290, 291, 294, 296, 300, 303, 306, 307, 313, 315, 317, 321, 324, 326, 327, 329, 333, 337, 341, 342, 346, 348, 362, 366, 367, 371, 375, 375, 381, 381, 383, 389, 399, 400, 407, 457, 484, 487, 490, 507, 508, 511, 512, 519, 521, 530, 532, 533, 535, 540], "permittivity_that_each_adds": [0.0, 0.06, 0.07, 0.05, 0.0, 0.0, 0.01, 0.01, 0.01, 0.01, 0.0, 0.0, 0.01, 0.02, 0.01, 0.0, 0.0, 0.0, 0.01, 0.03, 0.02, 0.05, 0.0, 0.0, 0.01, 0.0, 0.0, 0.0, 0.0, 0.0, 0.01, 0.0, 0.01, 0.01, 0.05, 0.05, 0.03, 0.02, 0.0, 0.06, 0.01, 0.0, 0.09, 0.03, 0.01, 2.09, 2.17, 2.0, 0.03, 0.03, 0.06, 0.07, 0.05, 0.08, 0.1, 0.04, 0.05, 0.06, 0.07, 0.18, 0.08, 0.13, 0.08, 0.06, 0.02, 0.03, 0.01, 0.2, 0.16, 0.02, 0.03, 1.09, 0.9, 1.04, 0.37, 0.06, 0.02, 0.04, 0.02, 0.03, 0.03, 0.01, 0.0, 0.02, 0.02, 0.03, 0.05, 0.03, 0.03, 0.0, 0.0, 0.02, 0.01, 0.01, 0.0, 0.0, 0.0, 0.01, 0.01, 0.0, 0.0, 0.0, 0.0, 0.0, 0.0, 0.0, 0.02, 0.03, 0.02, 0.0, 0.0, 0.0, 0.0, 0.0, 0.0, 0.0, 0.0], "other_optical_frequencies_cm-1": [], "highest_polar_longitudinal_frequency_cm-1": 571}, "structure": {"cell": {"a": 9.636, "b": 9.663, "c": 9.665, "alpha": 109.42, "beta": 109.34, "gamma": 109.43}, "sites": [["La", "1a", 0, 0, 0], ["La", "1a", 0.0011, 0.5035, 0.5103], ["La", "1a", 0.2249, 0.7523, 0.9771], ["La", "1a", 0.2512, 0.47, 0.2298], ["La", "1a", 0.4983, 0.4943, 0.0012], ["La", "1a", 0.5083, 0.0131, 0.5176], ["La", "1a", 0.7235, 0.7509, 0.4815], ["La", "1a", 0.7535, 0.0331, 0.2878], ["La", "1a", 0.7743, 0.25, 0.0316], ["La", "1a", 0.9771, 0.7293, 0.2574], ["Gd", "1a", 0.0337, 0.2824, 0.7562], ["Gd", "1a", 0.253, 0.9751, 0.7284], ["Gd", "1a", 0.2839, 0.2553, 0.5397], ["Gd", "1a", 0.4691, 0.221, 0.2594], ["Gd", "1a", 0.5277, 0.7785, 0.7553], ["Gd", "1a", 0.7481, 0.531, 0.7828], ["O", "1a", 0.0074, 0.7678, 0.036], ["O", "1a", 0.0354, 0.5123, 0.275], ["O", "1a", 0.038, 0.2647, 0.5016], ["O", "1a", 0.2299, 0.2359, 0.2793], ["O", "1a", 0.2362, 0.9858, 0.4755], ["O", "1a", 0.2543, 0.0233, 0.9809], ["O", "1a", 0.2531, 0.2258, 0.7697], ["O", "1a", 0.2676, 0.5336, 0.0121], ["O", "1a", 0.2748, 0.7352, 0.7477], ["O", "1a", 0.4633, 0.7354, 0.4875], ["O", "1a", 0.4729, 0.9697, 0.2443], ["O", "1a", 0.4844, 0.5283, 0.7579], ["O", "1a", 0.5117, 0.4659, 0.2493], ["O", "1a", 0.5194, 0.0343, 0.7762], ["O", "1a", 0.5408, 0.2814, 0.5357], ["O", "1a", 0.7252, 0.2722, 0.267], ["O", "1a", 0.7308, 0.4627, 0.9826], ["O", "1a", 0.7402, 0.767, 0.2363], ["O", "1a", 0.75, 0.9827, 0.0246], ["O", "1a", 0.7629, 0.7518, 0.7376], ["O", "1a", 0.78, 0.0372, 0.5543], ["O", "1a", 0.9544, 0.4812, 0.7371], ["O", "1a", 0.9855, 0.7556, 0.5299], ["O", "1a", 0.9888, 0.2316, 0.9602]], "relaxed_in": "r²SCAN", "starting_structure": "a guess, made by putting other elements into another crystal's structure, and relaxing or resizing it with learned potentials"}, "ground_state": {"method": "r²SCAN", "program": "dft", "energy_above_hull_meV_per_atom": 14, "magnetic_order": "ferrimagnetic", "kind_of_order_is_decided_in_this_method": false}, "notes_on_the_results": {"notes": ["Of the 12.7 that the ions add to the mean permittivity, 2.17 comes from the vibration at 230 cm⁻¹ (kinetic energy 83% O and 10% La), 2.09 from that at 225 cm⁻¹ (85% O) and 2.00 from that at 233 cm⁻¹ (80% O and 17% La). The polar vibrations' mean frequency, weighted by what each adds and taken over inverse squares, is 233 cm⁻¹. That leaves out those under 79 cm⁻¹, which together add only 0.07.", "The lowest optical vibration's kinetic energy is 84% La and 11% Gd, and the highest one's 98% O.", "For comparison, the crystal was relaxed again and calculated wholly in PBEsol. Its volume there is 2.4% smaller. Its gap on the k-mesh is then 3.29 eV. That gives a mean electronic permittivity of 4.41 and a static one of 17.1, with the lowest vibration at 72 cm⁻¹. That relaxation, and any run in PBEsol with phonons or Berry phases, count in this record's times, but not in its values.", "The remaining notes are on the crystal's structure and ground state.", "The magnetic order is undecided, since the lowest states are too close to rank with confidence.", "The gap depends on the order: in r²SCAN and on the same k-points, another state, with opposed spins and no net moment, has a gap that is 0.06 eV wider."]}, "run_times": {"this_property": ["r²SCAN finite-difference Γ-point phonons with their ground state (40 atoms, 18 k-points, spin-polarised): 2.7 h on 16 vCPUs (Intel Xeon).", "r²SCAN single point with Berry-phase polarisation, 241 runs (40 atoms, 3×3×3 k-mesh, spin-polarised): 42 s to 2.3 min each on 16 vCPUs, summing to 4.6 h.", "HSE06 single point (40 atoms, 8 k-points, spin-polarised): 2.5 min on 16 vCPUs (AMD EPYC).", "HSE06 DFPT permittivity and Born charges with their ground state (40 atoms, 8 k-points, further k-points of its own for the field's response, spin-polarised): 21 min on 32 vCPUs (AMD EPYC).", "PBEsol single point, 2 runs (40 atoms, spin-polarised): 28 s (18 k-points) and 87 s (4×4×4 k-mesh) on 16 vCPUs (AMD EPYC).", "PBEsol relaxation (40 atoms, 18 k-points, spin-polarised, 6 steps): 49 s on 16 vCPUs (AMD EPYC).", "PBEsol single point with band energies, 3 runs (40 atoms, 4×4×4 k-mesh, spin-polarised): from 1.7 min (bands at 15 k-points) to 4.5 min (bands at 81 k-points) on 16 vCPUs (AMD EPYC), summing to 8.0 min.", "PBEsol DFPT Γ-point phonons, permittivity and Born charges with their ground state (40 atoms, 18 k-points, further k-points of its own for the field's response, spin-polarised): 41 min on 16 vCPUs (AMD EPYC).", "Together these used 143 vCPU-hours."]}}